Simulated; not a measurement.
{"formula": "Ca2Ge7O16", "space_group": "P-4b2", "property": "point defect", "of": {"defect": "interstitial Ge"}, "method": {"name": "DD-RSH-CAM supercell at one k-point, with the atoms relaxed from where r²SCAN left them after a search in PBEsol, and corrected for its size, with r²SCAN's changes of energy in a larger supercell of 200 atoms", "program": "VASP 6.6.1, with our DFT code for the band gap and the permittivities, and pydefect 0.10.1 for the correction", "known_error": "This sort of defect wasn't checked systematically, but donors' levels deeper than 0.1 eV were 0.4 eV from measured ones on average, and anion vacancies' 0.2 eV; those tests had no larger supercell and no relaxation in the hybrid."}, "notes": ["Charges from +4 to 0 were calculated, in a supercell of 100 atoms whose images lie 9.3 Å apart. There, at one mean-value k-point, away from Γ, VASP relaxed 52 defect structures with PBEsol, and then, with r²SCAN, the best at each charge that the defect held. A relaxation stops, often at its first step in the second functional, once it is predicted to gain under 4 meV more in the first or 8 meV in the second, and that gain is counted. One that runs out of steps may have up to 50 meV left. The size correction (after Kumagai and Oba) uses a static permittivity of 9.4 to 9.6 by axis.", "Each charge's spin was chosen at a k-point that splits degenerate levels, and in PBEsol unless another came close there, so a higher one may be the true one. Only its likeliest places were calculated, so a lower one may have been missed. Only the nearest neighbours are listed, so longer bonds may be left out.", "In our tests on nine oxides of Zn, Cd or main-group metals, DD-RSH-CAM's gap was always wider than the measured one, by 0.7 eV on average. So this gap may be too wide, and levels may lie nearer one edge or both than is given.", "The remaining notes are on the crystal's structure and ground state.", "The gap in r²SCAN is typically 20 to 30% too narrow, by our tests."], "caution": "Some of these results are doubtful; see the notes after them.", "values": {"host_band_gap_eV": 7.34, "stable_charges": [4, 2, 0], "further_charges_may_be_stable": true, "transition_levels": [{"charges": "+4/+2", "above_valence_band_eV": 3.9, "below_conduction_band_eV": 3.44}, {"charges": "+2/0", "above_valence_band_eV": 4.8, "below_conduction_band_eV": 2.53}]}, "structure": {"cell": {"a": 11.372, "c": 4.651}, "sites": [["Ca", "4g", 0.1648, 0.6648, 0], ["Ge", "2d", 0, 0.5, 0.5], ["Ge", "4g", 0.3664, 0.8664, 0], ["Ge", "8i", 0.0666, 0.1875, 0.4904], ["O", "8i", 0.001, 0.3833, 0.2519], ["O", "8i", 0.0279, 0.2806, 0.7759], ["O", "8i", 0.0678, 0.8598, 0.3387], ["O", "8i", 0.1698, 0.2343, 0.2311]], "relaxed_in": "r²SCAN", "starting_structure": "a measured one from the Crystallography Open Database"}, "ground_state": {"method": "r²SCAN", "program": "our DFT code", "energy_above_hull_meV_per_atom": 2, "magnetic_order": "none"}, "notes_on_the_results": {"notes": ["VASP then relaxed the perfect cell and five of the defect's structures in DD-RSH-CAM, on the same lattice. The perfect cell's atoms moved by up to 0.11 Å, which gained 1.53 eV, and the defect's structures were given the same moves beforehand. The valence-band top is the perfect cell's highest level, moved by r²SCAN's step from its k-point to the true top. The gap of 7.34 eV is DD-RSH-CAM's by our DFT code on r²SCAN's structure, plus the 0.24 eV by which relaxing widened it at the cell's k-point. DD-RSH-CAM's share of exact exchange falls from 100% at short range to 30% at long range, which is the inverse of the crystal's electronic permittivity, and is half way between at 0.3 Å.", "With r²SCAN, VASP also relaxed the states that are stable or nearly so in a larger supercell, of 200 atoms whose images lie 14.7 Å apart, and corrected them likewise. That changed their energies by −0.21 eV at +4, −0.12 eV at +3, −0.03 eV at +2, −0.02 eV at +1 and −0.01 eV at 0. DD-RSH-CAM wasn't run in that cell, and its energies at those charges are given the same changes.", "As the Fermi level rises through the gap, the defect's charge goes from +4 to +2, then 0. (+4/+2) lies 3.90 eV above the valence-band top and 3.44 eV below the conduction-band bottom. It takes more than one electron at once (negative U), and there the charge +3 lies 2.11 eV higher. (+2/0) lies 4.80 eV above the valence-band top and 2.53 eV below the conduction-band bottom. It takes more than one electron at once (negative U), and there the charge +1 lies 0.15 eV higher. No negative state was found to be stable in the gap.", "Counting from the valence-band top, the study from r²SCAN's energies, in HSE06's gap of 5.1 eV, has (+4/+2) at 1.89 eV; (+2/0) at 3.68 eV. That puts (+4/+2) 3.17 eV and (+2/0) 1.38 eV below HSE06's conduction-band bottom.", "At a charge of +2, it has 4 O at 2.26 to 2.30 Å. At a charge of 0, it has 1 O at 1.81 Å. At a charge of +4, it has 4 O at 1.78 Å, and 4 O atoms have moved 0.7 to 0.8 Å towards it.", "The defect's own relaxation in DD-RSH-CAM gained 1.20 eV at +4, 0.32 eV at +3, 0.20 eV at +2, 0.30 eV at +1 and 0.38 eV at 0.", "The following capture's numbers are only for information, and aren't settled, since one of its two states isn't counted as stable. At a charge of 0 the defect can capture a hole from the valence-band top, which frees 4.65 eV. The atoms then move, by 9.1 amu^½ Å in mass-weighted distance, and give 1.52 eV to phonons, so the emission peaks at 3.14 eV. Of that relaxation, 0.38 eV is the correction for the cell's size, mostly for the ions' polarisation beyond it. The motion and its forces are only those within the cell. By the forces that set off that motion, the phonons' mean energy is 57 meV, and so the Huang–Rhys factor is 26. That makes the band 0.69 eV wide at half its height in the cold, and 0.77 eV at 300 K. The two states' parabolas cross 1.6 eV up, which is the classical barrier to capture without light. Any error in DD-RSH-CAM's gap passes into these energies. This capture is at the level (+1/0), 4.65 eV above the valence-band top and 2.68 eV below the conduction-band bottom. That isn't among the levels above, since the state at a charge of +1 misses being stable by 0.15 eV where it comes nearest. In that state, with one unpaired electron and 69% of the atoms' spin on one Ge, it has 2 O at 2.04 Å.", "At a charge of +4 at least one starting structure didn't settle, or rearranged the whole cell, and is left out. No run was made at a negative charge, since the search stops where PBEsol shows no level of the defect's own for more electrons, so such a state isn't ruled out."]}, "run_times": {"this_property": ["Our DFT code, r²SCAN DFPT permittivity and Born charges with their ground state (50 atoms, 16 k-points, further k-points of its own for the field's response): 66 s on 16 vCPUs (AMD EPYC).", "Our DFT code, RPA@r²SCAN dielectric matrix at one q-point with its ground state (50 atoms, 2 k-points, 2,510 empty bands, 100 eV screening cutoff): 2.2 min on 16 vCPUs (AMD EPYC).", "Our DFT code, DD-RSH-CAM single point (50 atoms, 8 k-points): 2.6 min on 16 vCPUs (AMD EPYC).", "Our DFT code, DD-RSH-CAM's screened stand-in single point with band energies (50 atoms, 8 k-points, bands at 3 k-points): 3.9 min on 16 vCPUs (AMD EPYC).", "Our DFT code, r²SCAN single point (50 atoms, 16 k-points): 20 s on 4 vCPUs (AMD EPYC).", "Our DFT code, HSE06 single point with band energies (50 atoms, 8 k-points, bands at 3 k-points): 2.9 min on 16 vCPUs (AMD EPYC).", "Our DFT code, r²SCAN single point with band energies (50 atoms, 32 k-points, bands at 4 k-points): 15 s on 16 vCPUs (AMD EPYC).", "Our DFT code, r²SCAN DFPT Γ-point phonons, permittivity and Born charges with their ground state (50 atoms, 16 k-points, further k-points of its own for the field's response): 3.5 min on 16 vCPUs (AMD EPYC).", "pydefect, finite-size charge corrections, 48 runs: 2 to 5 s each on 4 vCPUs, summing to 2.5 min.", "Its runs, timed or not, include those on the perfect crystal, and the semilocal search for the defect's structures."]}}